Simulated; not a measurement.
{"formula": "YGa2Sn2", "space_group": "Cmcm", "property": "optical response and colour of a metal", "method": {"name": "r²SCAN", "program": "dft", "known_error": "In our tests on 21 metals, its reflectance near 633 nm missed the measured one by 4 percentage points in the median, but by 19 to 28 in copper, TiN and AuAl₂, and in an earlier test by 38 in VN."}, "notes": ["The spectrum is that of independent particles, without local fields or spin–orbit coupling. The free electrons' damping isn't calculated, but taken as 0.1 eV. The transitions between bands are smeared by 0.1 eV, and their lifetimes, which would smooth peaks and dips, are left out.", "A reflectance is a flat surface's at normal incidence, and the colour is that of its mirror reflection in daylight. They and ε are means over polarisations. The film is free-standing and has that mean ε, and the sunlight is AM1.5G. The sphere is far smaller than the wavelength, and a value for a range is a mean over photon energy.", "The lowest plasmon is taken as the first energy at which ε₁ rises through zero with an ε₂ under 2, or under 5 if that zero is sharp. The strongest peak of energy loss can lie far higher. Over 8 eV ε₁ often grazes zero, so the plasmon can be many eV wide, and another zero could have counted. Its energy hasn't been tested against measurement.", "The remaining notes are on the crystal's structure and ground state.", "r²SCAN puts grey tin, the reference for Sn, about 0.1 eV per atom too far below white tin, the metal (against the real difference in Mehl et al., arXiv:2010.07168). So a metal's formation energy can be about 0.1 eV too high for each Sn atom, as our fit to measured intermetallics also finds, with a wide scatter. That changes its energy above the hull only where elemental Sn is a competing phase."], "values": {"unscreened_plasma_energy_of_free_electrons_eV": 5.44, "least_unscreened_plasma_energy_over_polarisations_eV": 4.17, "polarisation_of_plasmon_and_onset": "along a", "lowest_plasmon_eV": 13.83, "interband_onset_eV": null, "reflectance_percent": {"450 nm": 73, "550 nm": 71, "633 nm": 73, "650 nm": 74}, "permittivity_at_633_nm": {"ε1": -19, "ε2": 30}, "interband_ε2": {"0.5 eV": 159, "0.75 eV": 100, "1 eV": 67, "1.25 eV": 53, "1.5 eV": 42, "2 eV": 29, "3 eV": 15, "5 eV": 4.6}, "plasmonic_quality_−ε1/ε2_at_633_nm": 0.64, "colour_CIELAB": {"L*": 88, "a*": 1, "b*": -1, "C*": 2}, "sunlight_absorbed_by_an_opaque_piece_percent": 24, "daylight_through_a_10_nm_film_percent": 13, "width_of_hyperbolic_range_eV": 0.0, "absorption_of_a_small_sphere_in_water_um2_per_um3": {"400 to 700 nm": 8.6, "700 to 1350 nm": 2.2}, "mean_interband_ε2_from_800_to_2500_nm": 78}, "structure": {"cell": {"a": 4.586, "b": 21.138, "c": 4.648}, "sites": [["Y", "4c", 0, 0.1344, 0.25], ["Ga", "4c", 0, 0.5374, 0.25], ["Ga", "4c", 0, 0.9711, 0.25], ["Sn", "4c", 0, 0.3761, 0.25], ["Sn", "4c", 0, 0.7512, 0.25]], "relaxed_in": "r²SCAN", "starting_structure": "a calculated one from the Alexandria database"}, "ground_state": {"method": "r²SCAN", "program": "dft", "energy_above_hull_meV_per_atom": 159, "magnetic_order": "none"}, "notes_on_the_results": {"notes": ["The free electrons' plasma energy is 5.44 eV (6.1 along a, 4.2 along b and 5.9 along c). The plasmon is given for light polarised along a, where the crystal conducts best. With the transitions between bands, the lowest plasmon lies at 13.83 eV, where that polarisation's ε₁ rises through zero and ε₂, with the free electrons' part, is 0.14.", "For light polarised along a, the ε₂ of the transitions between bands is already over 1 at 0.3 eV, the lowest energy that is looked at, so no onset is given. A clear window, in which it stays under 1 just above the plasmon, is looked for only where the plasmon lies under 5 eV.", "At 633 nm, depending on the polarisation, it reflects 76% along a, 71% along b and 73% along c, a contrast of 5 points.", "The absorption of a small sphere of it in water has no strong, clear peak between 0.5 and 5 eV, but rises to 67 μm² per μm³ by 5 eV. The sphere's plasmon needs ε₁ near −3.5 and a small ε₂."]}, "run_times": {"this_property": ["r²SCAN single point with independent-particle optics (10 atoms, 320 k-points, 160-point k-mesh for the optics, 142 bands, k·p interpolation between the k-points): 2.0 min on 4 vCPUs (AMD EPYC)."]}}